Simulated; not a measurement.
{"formula": "Ba3(BO3)Br3", "space_group": "P-1", "property": "band gap under pressure", "method": {"name": "r²SCAN+rVV10, from cells of slightly less and more volume with the shape and atoms relaxed, at 0 K", "program": "dft", "known_error": "In our tests of r²SCAN on nine mostly stiff crystals without moments, the gap's dE/d ln V was on average 1.0 eV from the measured one and its dE/dP 7 meV per GPa, though a soft crystal's error per GPa can be many times that."}, "notes": ["The remaining notes are on the crystal's structure and ground state.", "The gap in r²SCAN+rVV10 is typically 20 to 30% too narrow, by our tests."], "values": {"gap_slope_with_pressure_meV_per_GPa": 74.3, "gap_slope_with_log_volume_eV": -2.71, "least_direct_gap_slope_with_log_volume_eV": -2.66, "hydrostatic_bulk_modulus_GPa": 36.4}, "structure": {"cell": {"a": 9.222, "b": 9.263, "c": 12.924, "alpha": 92.62, "beta": 98.49, "gamma": 116.28}, "sites": [["Ba", "2i", 0.1195, 0.9732, 0.7498], ["Ba", "2i", 0.1398, 0.5044, 0.3936], ["Ba", "2i", 0.2218, 0.4504, 0.0757], ["Ba", "2i", 0.2547, 0.0741, 0.4791], ["Ba", "2i", 0.3271, 0.4882, 0.7343], ["Ba", "2i", 0.3412, 0.0141, 0.1432], ["B", "2i", 0.0766, 0.2566, 0.5515], ["B", "2i", 0.2368, 0.2408, 0.2418], ["O", "2i", 0.0159, 0.1771, 0.4503], ["O", "2i", 0.0774, 0.4032, 0.5768], ["O", "2i", 0.132, 0.311, 0.2395], ["O", "2i", 0.1488, 0.1947, 0.6267], ["O", "2i", 0.1975, 0.094, 0.2806], ["O", "2i", 0.3709, 0.3075, 0.1929], ["Br", "1a", 0, 0, 0], ["Br", "1h", 0.5, 0.5, 0.5], ["Br", "2i", 0.0235, 0.6545, 0.1608], ["Br", "2i", 0.2821, 0.7821, 0.9117], ["Br", "2i", 0.3636, 0.8113, 0.6083], ["Br", "2i", 0.3861, 0.2894, 0.9298], ["Br", "2i", 0.4493, 0.7624, 0.2907]], "relaxed_in": "r²SCAN+rVV10", "starting_structure": "a calculated one from the Materials Project"}, "ground_state": {"method": "r²SCAN+rVV10", "program": "dft", "energy_above_hull_meV_per_atom": 0, "band_gap_eV": 4.55, "magnetic_order": "none"}, "notes_on_the_results": {"notes": ["With 2% less and more volume (steps of 0.02 in ln V), and the shape and atoms relaxed, the pressure changes by +0.76 and −0.70 GPa, which is a bulk modulus of 36.4 GPa. Each 1% of volume changes a by 0.47%, b by 0.37% and c by 0.25%, and the angles too.", "The r²SCAN+rVV10 gap changes by +53 meV when squeezed and by −55 meV when stretched, so dE/d ln V is −2.71 eV and dE/dP is 74.3 meV per GPa.", "The least direct gap changes by +52 meV when squeezed and by −54 meV when stretched, so its dE/d ln V is −2.66 eV and its dE/dP is 72.9 meV per GPa."]}, "run_times": {"this_property": ["r²SCAN+rVV10 relaxation in a fixed cell, 11 runs (40 atoms, 48 k-points): from 36 s (3 steps) to 2.6 min (6 steps) on 16 vCPUs, summing to 15 min.", "r²SCAN+rVV10 single point with band energies, 3 runs (40 atoms, 12 k-points, bands at 29 k-points): 20 to 74 s each on 16 vCPUs, summing to 2.3 min.", "Together these used 4.6 vCPU-hours."]}}